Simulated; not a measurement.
{"formula": "AgAu2GaTe4", "space_group": "I-42m", "property": "Mössbauer parameters", "of": {"nucleus": "197Au"}, "method": {"name": "r²SCAN+rVV10", "program": "dft", "known_error": "Those of linear gold(I) were 11 to 38% too small, and those of square-planar gold(III) up to 1.9 mm/s off, most of all where the measured one is near zero."}, "notes": ["Spin–orbit coupling is left out, which can move the gradients at and beside Au and Te. In our tests it moved some heavy elements' by next to nothing, and Bi's in Bi₂Se₃ by over half."], "values": {"sites": {"Au": {"isomer_shift_mm_per_s": null, "quadrupole_splitting_mm_per_s": -0.21, "Vzz_1e21_V_per_m2": -2.01, "asymmetry": 0, "Vzz_axis": "along c"}}}, "structure": {"cell": {"a": 6.175, "c": 12.471}, "sites": [["Ag", "2a", 0, 0, 0], ["Au", "4d", 0, 0.5, 0.25], ["Ga", "2b", 0, 0, 0.5], ["Te", "8i", 0.2436, 0.2436, 0.3758]], "relaxed_in": "r²SCAN+rVV10", "starting_structure": "a calculated one from the Alexandria database"}, "ground_state": {"method": "r²SCAN+rVV10", "program": "dft", "energy_above_hull_meV_per_atom": 101, "magnetic_order": "none"}, "notes_on_the_results": {"notes": ["The parameters are for atoms at rest. Velocities are for the γ ray of 77.3 keV. The splitting has the sign of eQVzz, for the ground level's tabulated quadrupole moment Q of +547 mb (Stone, IAEA, INDC(NDS)-0833, 2021).", "At Au the isomer shift comes out as +0.65 mm/s.", "By Löwdin's projections in the DFT code, Au's d orbitals hold 9.70 electrons, and dxy + dx²−y² − (dxz + dyz)/2 − dz² is +0.02, with z along the axis of Vzz. These counts move charge from anions to cations, so they compare only between sites with like neighbours, and to about 0.03 electron. A positive imbalance makes Vzz more positive, but uneven p orbitals, which aren't counted, often outweigh it.", "The isomer shift is against a source in Pt, from the density at the nucleus by a straight line that is fitted to the measured shifts of 12 sites. It misses those by nearly a fifth of their range, so the shift isn't given as a value."]}, "run_times": {"this_property": ["r²SCAN+rVV10 single point with electric field gradients (8 atoms, 2,025 k-points): 5.0 min on 4 vCPUs (Intel Xeon).", "r²SCAN+rVV10 single point with electric field gradients on a coarser k-mesh as a check (8 atoms, 864 k-points): 54 s on 4 vCPUs (Intel Xeon).", "r²SCAN+rVV10 single point (8 atoms, 392 k-points): 38 s on 4 vCPUs (AMD EPYC).", "Together these used 26 vCPU-minutes."]}}